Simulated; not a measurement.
{"formula": "NbV2W", "space_group": "Fm-3m", "property": "relaxed structure and formation energy", "method": {"name": "r²SCAN", "program": "dft", "known_error": "On alloys and other crystals with few anions or none in our tests, it missed measured formation enthalpies by 0.05 eV per atom and volumes by 1.5% on average. Its competing phases and elements may have used any of our builds. Put on one zero, their energies agreed within 0.13 meV per atom in nine of ten, but about one magnetic run in fifty ended in another state."}, "notes": ["A learned potential took the relaxation's first steps, and DFT finished it. No distortion of lower symmetry was looked for, except any that an order of spins or orbitals brings, so the crystal may be unstable against one.", "The values with spin–orbit coupling rest on a further run, with no atom moved. All the others leave it out.", "The hull is built from a list of measured and predicted phases of these elements, in the same method. Most of those were relaxed by a learned potential and then loosely by DFT, which in a few left the potential's cell as it was.", "In our tests the cohesive energies of 22 transition metals missed by 0.4 eV per atom on average, and a compound carries its elements' errors in proportion.", "The states at the Fermi level are averaged over about 0.1 eV.", "The formation energy is relative to bcc Nb, bcc V and bcc W.", "Our list of phases has no other structure of this formula, so none was compared."], "values": {"formation_energy_eV_per_atom": -0.007, "energy_above_hull_meV_per_atom": 80, "cohesive_energy_eV_per_atom": 5.94, "band_gap_eV": 0.0, "states_at_fermi_level_per_eV_per_atom": 1.26, "unenhanced_sommerfeld_coefficient_mJ_per_K2_per_mol_of_atoms": 2.98, "density_g_per_cm3": 10.48, "volume_Å3_per_atom": 15.0, "magnetic_order": "none", "formation_energy_with_spin_orbit_eV_per_atom": -0.002, "band_gap_with_spin_orbit_eV": 0.0, "states_at_fermi_level_with_spin_orbit_per_eV_per_atom": 1.29, "dimensions_of_bonding": 3, "is_polar": false, "nearest_neighbours_Å": {"Nb–V": 2.69, "V–W": 2.69}, "neighbours": {"Nb": "8 V at 2.69 Å and 6 W at 3.11 Å", "V": "4 W at 2.69 Å, 4 Nb at 2.69 Å and 6 V at 3.11 Å", "W": "8 V at 2.69 Å and 6 Nb at 3.11 Å"}, "lowest_mixture_of_other_formulas": [{"formula": "Nb2V3W", "space_group": "R-3m", "share_of_atoms": 0.667, "formation_energy_eV_per_atom": -0.089, "structure_is_from": "Alexandria"}, {"formula": "V4W5", "space_group": "C2/m", "share_of_atoms": 0.25, "formation_energy_eV_per_atom": -0.09, "structure_is_from": "OQMD"}, {"formula": "NbV2", "space_group": "P6_3/mmc", "share_of_atoms": 0.083, "formation_energy_eV_per_atom": -0.063, "structure_is_by_analogy": true}], "energy_above_that_mixture_meV_per_atom": 80}, "structure": {"cell": {"a": 6.215}, "sites": [["Nb", "4a", 0, 0, 0], ["V", "8c", 0.25, 0.25, 0.25], ["W", "4b", 0.5, 0.5, 0.5]], "relaxed_in": "r²SCAN", "before_relaxation": {"source": "a calculated one from the Alexandria database", "space_group": "Fm-3m", "cell": {"a": 6.252}, "sites": [["Nb", "4a", 0, 0, 0], ["V", "8c", 0.25, 0.25, 0.25], ["W", "4b", 0.5, 0.5, 0.5]]}}, "notes_on_the_results": {"notes": ["No lower state came from starting with parallel or opposed spins."]}, "run_times": {"relaxation_and_ground_state": ["The learned potential PET-OMat, first guess at the structure, which DFT may not use (4 atoms): 10 s on 4 vCPUs (AMD EPYC).", "r²SCAN single point, 10 runs: from 4 s (4 atoms, 8×8×8 k-mesh, light settings) to 16 s (8 atoms, 256 k-points, spin-polarised, light settings) on 4 vCPUs (AMD EPYC), summing to 84 s.", "r²SCAN relaxation, 2 runs (4 atoms, 4 steps): 9 s (9×9×9 k-mesh) and 10 s (15×15×15 k-mesh) on 4 vCPUs (AMD EPYC).", "r²SCAN single point with band energies (4 atoms, 9×9×9 k-mesh, bands at 132 k-points): 6 s on 4 vCPUs (AMD EPYC).", "r²SCAN single point with density of states (4 atoms, 13×13×13 k-mesh): 8 s on 4 vCPUs (AMD EPYC).", "r²SCAN+SOC single point with density of states (4 atoms, 13×13×13 k-mesh): 7 s on 16 vCPUs (AMD EPYC).", "Together these used 10 vCPU-minutes."]}}